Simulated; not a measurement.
{"formula": "Y2Co2Al", "space_group": "Cmmm", "property": "orbital make-up of the electronic states", "method": {"name": "r²SCAN, with Löwdin's projections of the states", "program": "our DFT code", "known_error": "In our tests on 61 crystals, our DFT code and VASP agreed within 0.05 eV on a centre and 1 point on a share nine times in ten, but another choice of orbitals often changes a share by 10 to 60% of itself, and typically moves a centre by 0.1 eV, or by 0.3 for an early metal's d and 0.7 for a metal's p."}, "notes": ["Our DFT code projects the states on free atoms' orbitals, made orthogonal by Löwdin's method, and our own script averages over energy, so counts and shares are approximate.", "A shell's centre is the mean energy of the middle 80% of its filled states, over all its element's atoms, and its marks are the means around their 10% and 90% points. Its count includes its share of the bonds, so a formally empty shell has one too.", "Energies are from the Fermi level, and states are counted down to −12 eV, or −17 for Y 4d and Al 3p. A shell may have gaps between its marks, so its centre is a mean and needn't be a level. Weight in a distant band can pull a mark far out, and the centre too.", "Densities of states are of both spins, and are converged to about 5%, except beside narrow peaks and in dips. Those at the Fermi level are averaged over about 0.1 eV, so beside a steep edge they take in its tail.", "The rest of the states lies in shells that aren't named, such as most elements' outer s, or in no orbital, as between the atoms. Most metals' empty p shells aren't projected on, so their neighbours' counts and shares take in part of that weight.", "The d shell of Y is wide enough to take in part of the neighbours' states, so its weight in the filled states and at the Fermi level can be too high.", "The remaining notes are on the crystal's structure and ground state.", "r²SCAN puts the magnetic metals Cr, Fe and Co too low in energy beside many of their compounds, so one that has been made can seem unstable, most of all where that element is among its competing phases.", "r²SCAN can give a metal moments that are too large, or that the real one lacks, and can choose the wrong order."], "caution": "The crystal's structure or ground state is in some doubt; see the notes after the results.", "values": {"filled_shells": {"Y 4d": {"electrons_per_atom": 2.2, "centre_eV": -2.01, "lower_mark_eV": -4.4, "upper_mark_eV": -0.4}, "Co 3d": {"electrons_per_atom": 7.8, "centre_eV": -2.18, "lower_mark_eV": -3.7, "upper_mark_eV": -0.8}, "Al 3p": {"electrons_per_atom": 2.4, "centre_eV": -1.84, "lower_mark_eV": -4.3, "upper_mark_eV": -0.4}}, "states_at_the_fermi_level_per_eV_per_atom": 0.46, "mean_states_per_eV_per_atom_in_ranges_from_the_fermi_level": {"−1.5 to 0 eV": 0.95, "−0.3 to 0 eV": 0.58, "0 to 0.3 eV": 0.5, "0 to 1.5 eV": 0.78}, "shares_at_the_fermi_level_percent": {"Y 4d": 34, "Co 3d": 28, "Al 3p": 21, "the rest": 16}, "states_at_the_fermi_level_per_eV_per_atom_of_its_element": {"Y 4d": 0.4, "Co 3d": 0.33, "Al 3p": 0.49}}, "structure": {"cell": {"a": 3.757, "b": 13.361, "c": 3.965}, "sites": [["Y", "4i", 0, 0.1313, 0], ["Co", "4j", 0, 0.2944, 0.5], ["Al", "2c", 0.5, 0, 0.5]], "relaxed_in": "r²SCAN", "starting_structure": "a calculated one from the Alexandria database"}, "ground_state": {"method": "r²SCAN", "program": "our DFT code", "energy_above_hull_meV_per_atom": 34, "magnetic_order": "antiferromagnetic"}, "notes_on_the_results": {"notes": ["Within 1.5 eV of the Fermi level the density of states, per eV and atom and averaged over about 0.1 eV, is highest (1.71) at the lower end of that range. Within 1.5 eV of the Fermi level it is lowest (0.46) at the Fermi level.", "The remaining notes are on the crystal's structure and ground state.", "Another structure of this formula, one built by analogy with a form of Tb₂Co₂Al, in space group Immm, lies 26 meV per atom below the crystal."]}, "run_times": {"this_property": ["Our DFT code, r²SCAN single point with density of states (10 atoms, 500 k-points, 2,916-point k-mesh for the density of states, spin-polarised): 56 s on 16 vCPUs (Intel Xeon)."]}}